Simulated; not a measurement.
{"series": "Ta–N pairs in conductors", "what_changes": "the host", "about": "These values are gathered from the members' own records, and the series may have further members that aren't given here. A pair of members is compared in the methods that have both. The methods disagree on it if two put it in opposite orders, each by more than any stated margin, and it's otherwise too close to tell if one is within that margin. Signs are counted likewise. A percentage is null where the mean size is within the margin. Agreement between methods doesn't show that they're right.", "quantities": [{"quantity": "the greatest binding energy among the forms calculated, positive where the two attract, in eV", "methods_and_checks": ["Plane-wave PAW DFT in VASP 6.6.1, at 0 K and with no zero-point energy, in one periodic supercell of the ideal crystal. The learned potential PET-MAD proposed starts, and r²SCAN relaxed them. PBEsol and RPBE are single points on those structures, scaled to each one's own volume, and might themselves prefer others. All three share r²SCAN's corrections for a denser k-mesh and for elastic images. Against five measured pairs of substitutional metals in Cu and Ag, r²SCAN's mean error is 0.03 eV (29%), and it missed our mark on their differences, so close members may be out of order. It binds six measured pairs with interstitial guests in Nb and Ta 8 to 80% too weakly, which met our mark for two interstitials, and missed it for an interstitial with a substitutional guest. Compounds haven't been checked. In three tests in Al and Cu, a larger cell moved r²SCAN's values by 0.001 to 0.08 eV (2 to 60%)."], "members": [{"member": "Cu, with Ta (in place of Cu) and N (between the sites)", "note": "r²SCAN's are 1.90 Å apart. Its own record lists doubts.", "r²SCAN": 1.361, "PBEsol": 1.289, "RPBE": 1.395}, {"member": "Mo, with Ta (in place of Mo) and N (between the sites)", "note": "r²SCAN's are 2.19 Å apart.", "r²SCAN": 0.254, "PBEsol": 0.237, "RPBE": 0.233}, {"member": "Ru, with Ta (in place of Ru) and N (between the sites)", "note": "r²SCAN's are 2.05 Å apart. Its own record lists doubts.", "r²SCAN": 0.586, "PBEsol": 0.565, "RPBE": 0.535}], "agreement": {"margin": 0.02, "all methods": {"on_each_member's_sign": {"agree": 3, "disagree": 0}, "on_each_pair's_order": {"agree": 3, "disagree": 0}}, "PBEsol against r²SCAN": {"on_each_member's_sign": {"agree": 3, "disagree": 0}, "on_each_pair's_order": {"agree": 3, "disagree": 0}, "mean_difference": -0.0367, "mean_absolute_difference_as_percent_of_the_mean_size": 5.0, "mean_absolute_difference_in_changes_between_members_as_percent_of_their_mean_size": 5.0}, "RPBE against r²SCAN": {"on_each_member's_sign": {"agree": 3, "disagree": 0}, "on_each_pair's_order": {"agree": 3, "disagree": 0}, "mean_difference": -0.0127, "mean_absolute_difference_as_percent_of_the_mean_size": 4.8, "mean_absolute_difference_in_changes_between_members_as_percent_of_their_mean_size": 7.7}}}, {"quantity": "the binding energy of the closest form calculated (r²SCAN's lowest of any within 0.15 Å of the least distance), positive where the two attract, in eV", "methods_and_checks": ["Plane-wave PAW DFT in VASP 6.6.1, at 0 K and with no zero-point energy, in one periodic supercell of the ideal crystal. The learned potential PET-MAD proposed starts, and r²SCAN relaxed them. PBEsol and RPBE are single points on those structures, scaled to each one's own volume, and might themselves prefer others. All three share r²SCAN's corrections for a denser k-mesh and for elastic images. Against five measured pairs of substitutional metals in Cu and Ag, r²SCAN's mean error is 0.03 eV (29%), and it missed our mark on their differences, so close members may be out of order. It binds six measured pairs with interstitial guests in Nb and Ta 8 to 80% too weakly, which met our mark for two interstitials, and missed it for an interstitial with a substitutional guest. Compounds haven't been checked. In three tests in Al and Cu, a larger cell moved r²SCAN's values by 0.001 to 0.08 eV (2 to 60%)."], "members": [{"member": "Cu, with Ta (in place of Cu) and N (between the sites)", "note": "r²SCAN's are 1.90 Å apart. Its own record lists doubts.", "r²SCAN": 1.361, "PBEsol": 1.289, "RPBE": 1.395}, {"member": "Mo, with Ta (in place of Mo) and N (between the sites)", "note": "r²SCAN's are 1.96 Å apart.", "r²SCAN": -0.08, "PBEsol": -0.142, "RPBE": -0.112}, {"member": "Ru, with Ta (in place of Ru) and N (between the sites)", "note": "r²SCAN's are 2.05 Å apart. Its own record lists doubts.", "r²SCAN": 0.586, "PBEsol": 0.565, "RPBE": 0.535}], "agreement": {"margin": 0.02, "all methods": {"on_each_member's_sign": {"agree": 3, "disagree": 0}, "on_each_pair's_order": {"agree": 3, "disagree": 0}}, "PBEsol against r²SCAN": {"on_each_member's_sign": {"agree": 3, "disagree": 0}, "on_each_pair's_order": {"agree": 3, "disagree": 0}, "mean_difference": -0.0517, "mean_absolute_difference_as_percent_of_the_mean_size": 7.6, "mean_absolute_difference_in_changes_between_members_as_percent_of_their_mean_size": 3.5}, "RPBE against r²SCAN": {"on_each_member's_sign": {"agree": 3, "disagree": 0}, "on_each_pair's_order": {"agree": 3, "disagree": 0}, "mean_difference": -0.0163, "mean_absolute_difference_as_percent_of_the_mean_size": 5.8, "mean_absolute_difference_in_changes_between_members_as_percent_of_their_mean_size": 5.9}}}]}